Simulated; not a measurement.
{"formula": "CuPt2S4", "space_group": "P2/m", "property": "point defect", "of": {"defect": "O on S's site", "site": ["S", "2n", 0.2366, 0.5, 0.783]}, "method": {"name": "HSE06 supercell at one k-point, with the atoms held where r²SCAN left them after a search in PBEsol, and corrected for its size", "program": "VASP 6.6.1, with our DFT code for the band gap and the permittivities, and pydefect 0.10.1 for the correction", "known_error": "This sort of defect wasn't checked systematically, but donors' levels deeper than 0.1 eV were 0.3 eV from measured ones on average, and anion vacancies' 0.5 eV."}, "notes": ["An electron that might trap itself beside it wasn't sought. Only the nearest neighbours are listed, so longer bonds may be left out.", "The remaining notes are on the crystal's structure and ground state.", "r²SCAN puts Cu's and Ag's filled d levels too high, so such a compound's gap is typically 0.6 to 1.1 eV too narrow, and can close."], "structure": {"cell": {"a": 6.23, "b": 6.931, "c": 6.417, "beta": 115.22}, "sites": [["Cu", "2m", 0.1612, 0, 0.3577], ["Pt", "1b", 0, 0.5, 0], ["Pt", "1h", 0.5, 0.5, 0.5], ["Pt", "2j", 0.5, 0.2484, 0], ["S", "2m", 0.2468, 0, 0.755], ["S", "2n", 0.2366, 0.5, 0.783], ["S", "4o", 0.2834, 0.2676, 0.2308]], "relaxed_in": "r²SCAN", "starting_structure": "a calculated one from the Materials Project"}, "values": {"host_band_gap_eV": 0.9, "stable_charges": [0], "transition_levels": []}, "ground_state": {"method": "r²SCAN", "program": "our DFT code", "energy_above_hull_meV_per_atom": 0, "magnetic_order": "none"}, "notes_on_the_results": {"notes": ["Charges from +2 to −2 were calculated, in a supercell of 56 atoms whose images lie 9.7 Å apart. There, at one mean-value k-point, away from Γ, VASP relaxed 17 defect structures with PBEsol, and then, with r²SCAN, the best at each charge that the defect held. A relaxation stops, often at its first step in the second functional, once it is predicted to gain under 4 meV more in the first or 8 meV in the second, and that gain is counted. One that runs out of steps may have up to 50 meV left. The size correction (after Kumagai and Oba) uses a static permittivity of 14 to 25 by axis. Of three sites it is on the one that is lowest at a charge of 0, by 0.18 and 0.35 eV in PBEsol. Its other charges were started only there, and on another site its levels may differ.", "VASP then ran HSE06 on one of the defect's structures and on the perfect cell, with the atoms held. Those are the states that were stable in r²SCAN or might become so, and the hybrid hasn't tested any other charge. The valence-band top is the perfect cell's highest level, moved by r²SCAN's step from its k-point to the true top, and the gap of 0.9 eV is HSE06's by our DFT code. These values leave out spin–orbit coupling, which widens the ground state's gap by 0.07 eV.", "The defect is neutral at every Fermi level, with no level found in the gap. No positive state was found to be stable in the gap. No negative state was found to be stable in the gap.", "Counting from the valence-band top, the study from r²SCAN's energies, in the same gap, has no level in the gap.", "At a charge of 0, it has 3 Pt at 2.17 to 2.20 Å, where S had 3 Pt at 2.39 to 2.42 Å, and lies 0.4 Å off the site."]}, "run_times": {"this_property": ["Our DFT code, r²SCAN single point (14 atoms, 40 k-points): 9 s on 4 vCPUs (AMD EPYC).", "Our DFT code, HSE06 single point with band energies (14 atoms, 72 k-points, bands at 6 k-points): 4.0 min on 16 vCPUs (AMD EPYC).", "Our DFT code, HSE06 single point (14 atoms, 72 k-points): 3.0 min on 16 vCPUs (AMD EPYC).", "Our DFT code, r²SCAN single point with band energies (14 atoms, 90 k-points, bands at 4 k-points): 18 s on 4 vCPUs (AMD EPYC).", "Our DFT code, r²SCAN DFPT Γ-point phonons, permittivity and Born charges with their ground state (14 atoms, 168 k-points, further k-points of its own for the field's response): 4.8 min on 16 vCPUs (AMD EPYC).", "pydefect, finite-size charge corrections, 12 runs: 2 to 4 s each on 4 vCPUs (AMD EPYC), summing to 31 s.", "Its runs, timed or not, include those on the perfect crystal, and the semilocal search for the defect's structures."]}}